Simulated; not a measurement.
{"formula": "Tl2Ni(H2P2O7)2·2H2O", "space_group": "P-1", "property": "magnetic ground state among collinear orders", "method": {"name": "r²SCAN+U+rVV10 (U = 2.4 eV on Ni)", "program": "dft", "known_error": "On oxides and halides with a U in our tests, it told rightly whether a magnet has a net moment or is an antiferromagnet in 158 of 184, missed measured ordered moments by 0.3 μB on average, and gave an order to 10 of 11 that really have none. Its competing phases and elements may have used one too. Put on one zero, their energies agreed within 0.13 meV per atom in nine of ten, but about one magnetic run in fifty ended in another state."}, "notes": ["The moments are spins alone, and a site's is that within a sphere whose radius is about 0.4 of its atom's shortest bond.", "The values with spin–orbit coupling rest on a further run, with no atom moved and the spins started along c. All the others leave it out.", "In our tests on oxides of divalent Mn or Ni, the gap in r²SCAN with a U was mostly too narrow, by up to 1.8 eV.", "With spin–orbit coupling a gap in r²SCAN+U+rVV10 is usually too narrow, so it needn't be nearer the real one than the gap without."], "caution": "Some of these results are doubtful; see the notes after them.", "structure": {"cell": {"a": 6.87, "b": 7.221, "c": 7.588, "alpha": 80.85, "beta": 70.3, "gamma": 85.49}, "sites": [["Tl", "2i", 0.4102, 0.7844, 0.1981], ["Ni", "1a", 0, 0, 0], ["H", "2i", 0.1117, 0.3312, 0.803], ["H", "2i", 0.1097, 0.1931, 0.6603], ["H", "2i", 0.2406, 0.4681, 0.0513], ["H", "2i", 0.4118, 0.2279, 0.4342], ["P", "2i", 0.1488, 0.2286, 0.2713], ["P", "2i", 0.2689, 0.7027, 0.7372], ["O", "2i", 0.0406, 0.2244, 0.7886], ["O", "2i", 0.0946, 0.7324, 0.6346], ["O", "2i", 0.1842, 0.1104, 0.1162], ["O", "2i", 0.2368, 0.51, 0.8527], ["O", "2i", 0.2238, 0.1455, 0.432], ["O", "2i", 0.2496, 0.4238, 0.184], ["O", "2i", 0.2627, 0.8629, 0.8436], ["O", "2i", 0.4651, 0.7058, 0.558]], "relaxed_in": "r²SCAN+U+rVV10 (U = 2.4 eV on Ni)", "starting_structure": "a calculated one from the Materials Project"}, "values": {"magnetic_order": "ferromagnetic", "kind_of_order_is_decided_in_this_method": false, "net_moment_μB_per_formula_unit": 2.0, "magnetisation_T": 0.067, "site_moments_μB": {"Ni": 1.74}, "with_spin_orbit": {"sizes_of_spin_moments_μB": {"Ni": 1.74}, "net_spin_moment_μB_per_formula_unit": 2.0}, "without_it_on_the_same_k_points": {"sizes_of_spin_moments_μB": {"Ni": 1.74}, "net_spin_moment_μB_per_formula_unit": 2.0}, "list_of_orders": [{"order": "spins opposed in all of the Ni–Ni pairs at 6.87 Å, all at 7.22 Å and all at 7.59 Å", "energy_meV_per_magnetic_atom": -0.1}, {"order": "spins opposed in none of the Ni–Ni pairs at 6.87 Å, all at 7.22 Å and all at 7.59 Å", "energy_meV_per_magnetic_atom": -0.1}, {"order": "spins opposed in all of the Ni–Ni pairs at 6.87 Å, none at 7.22 Å and all at 7.59 Å", "energy_meV_per_magnetic_atom": -0.1}, {"order": "spins opposed in none of the Ni–Ni pairs at 6.87 Å, none at 7.22 Å and all at 7.59 Å", "energy_meV_per_magnetic_atom": 0.0}, {"order": "parallel spins", "energy_meV_per_magnetic_atom": 0}]}, "ground_state": {"method": "r²SCAN+U+rVV10", "program": "dft", "energy_above_hull_meV_per_atom": 0}, "notes_on_the_results": {"notes": ["By their coarse meshes of k-points, the list's energies can be several meV off.", "The lowest orders that were compared lie within 1 meV per magnetic atom of each other, so in this method the crystal would order only below about 10 K, if at all, unless other pairs of spins couple more strongly.", "The crystal's strongest bonds, judged by their lengths, formed layers before its relaxation, and now form a three-dimensional network.", "The magnetic order is undecided, since the lowest states are too close to rank with confidence. One of them has opposed spins and no net moment, and the values are for another.", "No state is clearly lower than this one, of those found from nine collinear starts. The list's distances and energies, per Ni, are from rougher runs with fewer k-points, on the structure relaxed from parallel spins. With the full k-points, and relaxed only where that promised a gain, the best other state lies 0.1 meV per Ni lower. That is so slight that parallel spins are shown by convention. The gap depends on the order: in r²SCAN+U+rVV10 and on the same k-points, another state, with opposed spins and no net moment, has a gap that is 0.06 eV wider. The list leaves out further states, from 0.0 up."]}}